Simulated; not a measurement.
{"material": "amorphous SiO₂/largely crystalline HfO₂ with an oxide layer of 75% U and 25% Be", "family": "dipole layers between amorphous silica and largely crystalline hafnia", "design": {"dopant": "Be", "codopant": "U", "share": 75}, "added_cations_1e14_per_cm2": {"Be": 1.81, "U": 5.44}, "method": "Learned potentials made this structure. NEP89 quenched the two films, and PET-MAD relaxed them, and then, with every mass set to 25 u, melted the middle of the stack at 5000 K, held it at 3200 K for 4.5 ps, cooled it to 1400 K in 9 ps and then to 100 K, and relaxed it. r²SCAN at 500 eV (PAW, Γ point, dipole correction) then relaxed it for up to 12 steps, towards 0.12 eV/Å. Atoms tagged 0 stayed where the potentials put them, and those tagged 2 moved as one body. The undoped stacks' and crystalline oxides' values were calculated beforehand in the DFT code, with the same PAW files. A threshold shift is the vacuum step of a blank, which is the same stack with a layer of HfO₂, less this stack's.", "check_against_measurements": "This method missed its check: for six elements, differences between mean shifts were 0.32 V off, where 0.25 was allowed and predicting no change gives 0.44. That supports a large change's direction, and not its size. The other quantities are unchecked. No measured shift was compared for Be. No measured shift was compared for U.", "limits": "There is no silicon channel, gate metal or fixed charge, and the layer was put at the interface by hand. The potentials have no explicit long-range electrostatics. PET-MAD's energies favour large dipoles more than r²SCAN's do, so it probably exaggerates differences between layers. The slab's free faces can set its gap. The melt's height is fixed by an assumed volume for each oxide, which the added thickness mostly repeats.", "note": "This is one small glass. Its step scatters from glass to glass by 0.6 to 1.2 V, depending on the layer, so only the mean of many is a prediction. A state's shares are as the DFT code divides it among the atoms, and another division would give other shares.", "zero_of_the_shifts": "The blank only adds HfO₂ to HfO₂, which should shift nothing, yet its vacuum step lies 0.26 ± 0.05 V from that of the stack with no layer, for an unknown cause. So the zero of these shifts is unsure by about that much, and those from the blank were mostly more negative than the measured ones. This layer's mean shift is negative from the blank and positive from the stack with no layer, so the calculation doesn't show which way it moves a threshold.", "threshold_shift_of_all_cells_V": {"mean": -0.044, "standard_error": 0.062, "cells": 123, "mean_from_the_stack_with_no_layer": 0.228}, "r2SCAN": {"vacuum_step_hafnia_less_silica_eV": -1.445, "slab_gap_eV": 1.519, "highest_filled_state_shares": {"O": 0.93, "Si": 0.0, "Hf": 0.06, "U": 0.0, "Be": 0.0}, "lowest_empty_state_shares": {"O": 0.09, "Si": 0.0, "Hf": 0.0, "U": 0.91, "Be": 0.0}, "threshold_shift_V": -0.079, "largest_force_left_eV_per_angstrom": 0.997, "dopants": {"Be": {"effective_coordination_number": 3.79, "oxygen_bond_angstrom": 1.634, "share_of_its_oxygens_on_Si": 0.25, "share_of_its_oxygens_on_Hf": 0.62}, "U": {"effective_coordination_number": 3.68, "oxygen_bond_angstrom": 1.946, "share_of_its_oxygens_on_Si": 0.26, "share_of_its_oxygens_on_Hf": 0.3}}, "Si_O_Si_bridges": 40, "oxygens_on_one_Si": 16, "O_O_bonds": 0}, "structure_from_the_learned_potentials": {"cell_angstrom": [10.5, 10.5, 30.0], "elements": "O Si Si O O O Si O O O O Si O Si Si O Si Si O O O Si Si O O O O O O O O O Si O O O Si Si O O O Si O O O O Si O Si O Si O O O O Si O O Si Si O O Si Si O O Si O Si O O O Hf O O Hf O O Hf O O O Hf Hf Hf O O Hf O O Hf O O Hf O O O Hf O O O O O O Hf Hf O O O O O O O O O O O Hf Hf O O O O O O Hf Hf O O Hf O O Hf Hf Hf O O O O Hf O Hf Hf Hf O U U U O O O U O O O O O U O O O O O O Be U O O O O O Be", "tags": "1101111001111010111110111011011110010100000000110000011001111100100100001221221122211221221112221111111221112112122212211121221222112222211112211111111111111111111111111111", "positions_angstrom": [[1.405, 2.617, 9.91], [1.756, 8.001, 9.513], [0.545, 3.571, 8.979], [8.665, 2.689, 16.938], [10.154, 4.443, 10.065], [0.776, 2.562, 18.477], [0.101, 5.73, 17.771], [4.433, 6.752, 5.392], [5.133, 9.379, 5.888], [8.802, 9.822, 10.792], [4.853, 5.475, 9.632], [8.733, 5.031, 10.611], [1.376, 0.24, 14.579], [8.955, 9.348, 7.029], [7.41, 9.289, 11.428], [5.259, 4.156, 5.448], [0.623, 1.68, 11.004], [0.487, 10.441, 15.889], [8.544, 4.929, 12.211], [9.508, 2.033, 11.158], [0.696, 3.552, 14.425], [8.358, 6.497, 8.282], [3.639, 9.57, 11.449], [5.804, 2.075, 18.047], [1.559, 5.498, 18.46], [4.256, 7.725, 7.829], [8.698, 6.486, 9.863], [3.331, 1.673, 16.746], [6.817, 6.023, 8.206], [4.265, 0.279, 10.509], [7.721, 4.396, 14.995], [9.646, 9.585, 15.668], [5.65, 0.204, 9.664], [9.848, 2.943, 8.005], [9.446, 10.3, 8.243], [6.922, 9.764, 17.124], [4.066, 5.213, 5.826], [2.237, 0.7, 13.31], [5.896, 3.523, 7.858], [5.955, 1.586, 5.933], [10.474, 4.151, 5.715], [6.244, 3.152, 6.312], [1.408, 8.662, 8.066], [2.59, 8.597, 5.825], [10.284, 9.016, 6.103], [8.441, 7.936, 7.602], [1.632, 8.035, 17.511], [0.652, 0.271, 10.237], [6.064, 0.06, 6.546], [7.864, 3.404, 6.126], [1.165, 8.214, 6.532], [2.559, 4.74, 5.378], [1.379, 4.453, 7.882], [6.385, 9.322, 10.144], [1.391, 1.79, 12.416], [1.242, 4.994, 6.33], [0.971, 6.608, 6.361], [2.375, 6.509, 9.257], [9.862, 1.991, 17.909], [10.019, 9.742, 9.748], [7.573, 7.881, 12.146], [7.326, 4.235, 10.021], [9.262, 3.897, 6.79], [3.867, 6.323, 8.619], [3.003, 8.57, 10.352], [5.434, 0.229, 8.046], [4.122, 8.143, 6.231], [0.256, 8.287, 10.099], [6.134, 4.733, 8.92], [9.126, 5.378, 7.432], [7.634, 10.082, 6.389], [3.843, 5.244, 7.425], [1.878, 5.581, 20.487], [5.552, 7.747, 22.805], [5.551, 10.47, 22.611], [8.227, 8.423, 16.461], [9.052, 7.747, 22.803], [7.304, 5.261, 24.566], [9.008, 0.436, 20.389], [7.699, 9.264, 20.65], [9.054, 10.47, 22.612], [0.301, 2.82, 24.616], [9.052, 3.968, 24.193], [5.57, 9.206, 20.639], [5.554, 5.765, 20.189], [3.801, 5.261, 24.566], [9.05, 2.496, 22.803], [5.544, 9.978, 14.181], [3.801, 8.069, 24.618], [7.302, 2.819, 24.622], [8.976, 7.738, 20.172], [3.823, 1.885, 20.993], [4.384, 9.492, 15.787], [9.053, 9.217, 24.195], [0.303, 8.069, 24.618], [0.303, 0.012, 24.569], [0.404, 1.169, 21.005], [1.868, 9.591, 20.544], [10.39, 4.822, 16.48], [7.038, 10.471, 12.531], [5.314, 0.22, 19.495], [9.436, 5.555, 18.917], [3.752, 6.258, 21.004], [0.301, 5.262, 24.566], [2.053, 3.967, 24.193], [8.996, 4.352, 20.475], [2.384, 0.497, 19.259], [0.558, 3.995, 20.776], [7.302, 0.01, 24.569], [8.752, 8.106, 18.32], [5.865, 2.557, 12.682], [9.054, 5.221, 22.609], [9.06, 0.57, 18.342], [2.053, 10.47, 22.612], [5.553, 5.221, 22.61], [5.553, 2.496, 22.806], [3.664, 9.007, 21.09], [5.553, 3.968, 24.193], [7.302, 6.632, 23.093], [5.817, 5.842, 12.834], [3.056, 4.258, 16.678], [0.205, 6.641, 20.994], [2.053, 2.496, 22.804], [5.798, 7.603, 19.444], [3.802, 2.82, 24.619], [3.802, 1.381, 23.094], [7.166, 1.224, 16.929], [7.303, 8.069, 24.62], [2.051, 5.221, 22.61], [2.052, 9.217, 24.194], [4.563, 5.612, 18.347], [0.265, 7.227, 17.105], [0.301, 6.631, 23.092], [5.553, 9.218, 24.195], [0.301, 1.381, 23.093], [2.052, 7.748, 22.802], [3.802, 0.011, 24.57], [6.64, 8.407, 14.789], [3.067, 3.985, 19.626], [1.853, 2.405, 20.115], [4.769, 6.169, 15.373], [7.301, 1.382, 23.095], [3.802, 6.632, 23.092], [5.635, 2.176, 20.093], [7.239, 1.363, 21.016], [3.86, 0.18, 17.529], [2.726, 5.101, 15.033], [9.445, 3.73, 14.932], [2.828, 7.222, 16.715], [1.798, 8.098, 19.117], [8.729, 6.891, 14.718], [7.57, 2.117, 11.892], [3.784, 1.113, 13.664], [10.296, 9.271, 20.486], [2.158, 6.169, 13.719], [4.721, 9.088, 12.54], [9.037, 2.639, 19.565], [7.244, 6.448, 13.681], [6.616, 4.006, 20.159], [2.329, 9.954, 12.306], [6.86, 6.817, 16.928], [6.32, 1.086, 15.178], [4.08, 8.969, 18.224], [3.755, 3.748, 13.995], [4.484, 2.502, 13.521], [4.998, 7.284, 16.954], [7.546, 6.345, 20.937], [8.596, 2.268, 13.598], [0.124, 1.383, 16.476], [1.525, 9.57, 16.897], [6.622, 1.444, 10.151], [3.188, 4.737, 18.214]]}, "structure_after_r2SCAN": {"cell_angstrom": [10.5, 10.5, 30.0], "elements": "O Si Si O O O Si O O O O Si O Si Si O Si Si O O O Si Si O O O O O O O O O Si O O O Si Si O O O Si O O O O Si O Si O Si O O O O Si O O Si Si O O Si Si O O Si O Si O O O Hf O O Hf O O Hf O O O Hf Hf Hf O O Hf O O Hf O O Hf O O O Hf O O O O O O Hf Hf O O O O O O O O O O O Hf Hf O O O O O O Hf Hf O O Hf O O Hf Hf Hf O O O O Hf O Hf Hf Hf O U U U O O O U O O O O O U O O O O O O Be U O O O O O Be", "tags": "1101111001111010111110111011011110010100000000110000011001111100100100001221221122211221221112221111111221112112122212211121221222112222211112211111111111111111111111111111", "positions_angstrom": [[1.397, 2.615, 9.902], [1.765, 8.013, 9.512], [0.545, 3.571, 8.979], [8.529, 3.162, 16.395], [10.17, 4.472, 10.056], [0.282, 3.085, 18.073], [-0.332, 6.094, 17.331], [4.433, 6.752, 5.392], [5.133, 9.379, 5.888], [8.758, 9.799, 10.786], [4.856, 5.47, 9.629], [8.754, 5.061, 10.576], [1.472, 0.309, 14.473], [8.955, 9.348, 7.029], [7.339, 9.373, 11.426], [5.259, 4.156, 5.448], [0.54, 1.723, 10.966], [0.276, 10.608, 15.513], [8.545, 4.954, 12.177], [9.437, 2.112, 11.068], [0.344, 4.05, 13.898], [8.358, 6.497, 8.282], [3.6, 9.661, 11.389], [5.6, 2.675, 17.71], [1.126, 5.963, 18.063], [4.256, 7.725, 7.829], [8.704, 6.518, 9.862], [2.914, 2.138, 16.467], [6.817, 6.023, 8.206], [4.208, 0.367, 10.442], [7.275, 4.62, 14.626], [9.51, 9.748, 15.098], [5.607, 0.255, 9.638], [9.848, 2.943, 8.005], [9.446, 10.3, 8.243], [6.874, 10.528, 16.085], [4.066, 5.213, 5.826], [2.21, 0.826, 13.154], [5.896, 3.523, 7.858], [5.955, 1.586, 5.933], [10.474, 4.151, 5.715], [6.244, 3.152, 6.312], [1.408, 8.662, 8.066], [2.59, 8.597, 5.825], [10.284, 9.016, 6.103], [8.441, 7.936, 7.602], [1.19, 8.33, 17.312], [0.582, 0.303, 10.242], [6.064, 0.06, 6.546], [7.864, 3.404, 6.126], [1.165, 8.214, 6.532], [2.559, 4.74, 5.378], [1.379, 4.453, 7.882], [6.31, 9.385, 10.158], [1.259, 1.897, 12.393], [1.242, 4.994, 6.33], [0.971, 6.608, 6.361], [2.378, 6.517, 9.263], [9.663, 2.327, 17.258], [9.988, 9.738, 9.754], [7.391, 7.944, 12.112], [7.346, 4.251, 10.019], [9.262, 3.897, 6.79], [3.867, 6.323, 8.619], [3.028, 8.585, 10.334], [5.434, 0.229, 8.046], [4.122, 8.143, 6.231], [0.268, 8.306, 10.11], [6.134, 4.733, 8.92], [9.126, 5.378, 7.432], [7.634, 10.082, 6.389], [3.843, 5.244, 7.425], [1.37, 6.23, 20.084], [5.0, 8.35, 22.422], [4.999, 11.074, 22.229], [7.983, 8.806, 15.99], [8.5, 8.35, 22.421], [6.752, 5.864, 24.183], [8.491, 1.121, 19.998], [7.158, 9.878, 20.223], [8.502, 11.073, 22.229], [-0.251, 3.423, 24.233], [8.5, 4.571, 23.81], [5.043, 9.858, 20.277], [5.045, 6.353, 19.914], [3.249, 5.864, 24.184], [8.498, 3.099, 22.421], [5.423, 10.418, 14.103], [3.249, 8.672, 24.236], [6.749, 3.422, 24.239], [8.439, 8.381, 19.787], [3.294, 2.389, 20.607], [4.206, 9.843, 15.67], [8.501, 9.82, 23.812], [-0.25, 8.672, 24.235], [-0.249, 0.615, 24.186], [-0.094, 1.756, 20.642], [1.33, 10.148, 20.249], [10.178, 5.259, 15.975], [6.986, 10.608, 12.499], [4.725, 0.766, 18.976], [8.96, 5.936, 18.394], [3.218, 6.866, 20.644], [-0.251, 5.865, 24.184], [1.5, 4.57, 23.81], [8.616, 4.952, 20.142], [1.817, 1.019, 18.91], [0.107, 4.57, 20.366], [6.75, 0.613, 24.186], [8.263, 8.738, 17.919], [5.776, 2.784, 12.35], [8.502, 5.824, 22.226], [8.672, 1.196, 17.954], [1.501, 11.073, 22.229], [5.0, 5.824, 22.227], [5.0, 3.099, 22.423], [3.15, 9.599, 20.747], [5.0, 4.571, 23.81], [6.749, 7.235, 22.71], [5.429, 6.055, 12.492], [2.671, 4.681, 16.38], [-0.419, 7.144, 20.606], [1.5, 3.098, 22.421], [5.218, 8.215, 19.064], [3.25, 3.423, 24.236], [3.25, 1.984, 22.712], [6.826, 1.989, 16.397], [6.75, 8.672, 24.237], [1.499, 5.824, 22.227], [1.5, 9.82, 23.811], [4.085, 6.126, 18.035], [-0.209, 7.649, 16.801], [-0.251, 7.234, 22.709], [5.001, 9.82, 23.812], [-0.252, 1.984, 22.71], [1.5, 8.35, 22.419], [3.25, 0.614, 24.187], [6.326, 8.627, 14.581], [2.61, 4.53, 19.307], [1.365, 2.976, 19.76], [4.472, 6.57, 15.084], [6.749, 1.984, 22.712], [3.249, 7.235, 22.709], [5.123, 2.777, 19.686], [6.598, 1.86, 20.634], [3.262, 0.59, 17.24], [2.554, 5.31, 14.617], [9.103, 4.332, 14.376], [2.411, 7.616, 16.45], [1.273, 8.407, 18.936], [8.232, 7.016, 14.655], [7.487, 2.244, 11.751], [3.738, 1.27, 13.451], [9.783, 9.861, 20.101], [2.229, 6.217, 13.124], [4.652, 9.279, 12.554], [8.416, 3.191, 19.542], [6.61, 6.703, 13.623], [5.971, 4.599, 19.822], [2.255, 10.073, 12.166], [6.392, 7.367, 16.789], [5.687, 1.928, 14.762], [3.364, 9.399, 17.968], [3.771, 3.879, 13.981], [4.632, 2.618, 13.679], [4.55, 7.763, 16.75], [6.988, 6.991, 20.557], [8.376, 2.441, 13.51], [-0.07, 1.579, 16.01], [1.099, 9.882, 16.756], [6.613, 1.486, 10.046], [2.698, 5.236, 17.884]]}, "run_times": ["melt and quench of 2 cells with the learned potential PET-MAD, 64 runs (172 atoms): 2,895 to 4,950 s each on 4 vCPUs (AMD EPYC, Intel Xeon).", "r²SCAN relaxation, 128 runs (172 atoms): 465 to 4,455 s each on 16 vCPUs (AMD EPYC, Intel Xeon).", "HSE06 single point, 4 runs (172 atoms): 569 to 924 s each on 16 vCPUs (AMD EPYC)."]}